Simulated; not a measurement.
{"material": "amorphous SiO₂/largely crystalline HfO₂ with an oxide layer of Yb", "family": "dipole layers between amorphous silica and largely crystalline hafnia", "design": {"dopant": "Yb", "codopant": null, "share": 50}, "added_cations_1e14_per_cm2": {"Yb": 7.26}, "method": "Learned potentials made this structure. NEP89 quenched the two films, and PET-MAD relaxed them, and then, with every mass set to 25 u, melted the middle of the stack at 5000 K, held it at 3200 K for 4.5 ps, cooled it to 1400 K in 9 ps and then to 100 K, and relaxed it. r²SCAN in VASP at 420 eV (PAW, Γ point, dipole correction) then relaxed it for up to 12 steps, towards 0.12 eV/Å. Atoms tagged 0 stayed where the potentials put them, and those tagged 2 moved as one body. A threshold shift is the vacuum step of a blank, which is the same stack with a layer of HfO₂, less this stack's. The learned potential is poor for open 4f shells, so it melted Lu in place of Yb, and only the DFT relaxation tells the two apart. There Yb is trivalent, with its 4f electrons held in the core, so their levels are left out of the gap. Our DFT code has no PAW file of Eu, Gd or Yb with 4f in the core, so VASP calculated these cells. The undoped ones are our DFT code's.", "check_against_measurements": "This method missed its check: for six elements, differences between mean shifts were 0.32 V off, where 0.25 was allowed and predicting no change gives 0.44. That supports a large change's direction, and not its size. The other quantities are unchecked. No measured shift was compared for Yb.", "limits": "There is no silicon channel, gate metal or fixed charge, and the layer was put at the interface by hand. The potentials have no explicit long-range electrostatics. PET-MAD's energies favour large dipoles more than r²SCAN's do, so it probably exaggerates differences between layers. The slab's free faces can set its gap. The melt's height is fixed by an assumed volume for each oxide, which the added thickness mostly repeats.", "note": "This is one small glass. Its step scatters from glass to glass by 0.6 to 1.2 V, depending on the layer, so only the mean of many is a prediction. A state's shares are of its weight inside VASP's PAW spheres, and another division would give other shares.", "zero_of_the_shifts": "The blank only adds HfO₂ to HfO₂, which should shift nothing, yet its vacuum step lies 0.26 ± 0.05 V from that of the stack with no layer, for an unknown cause. So the zero of these shifts is unsure by about that much, and those from the blank were mostly more negative than the measured ones.", "threshold_shift_of_all_cells_V": {"mean": -0.272, "standard_error": 0.088, "cells": 127, "mean_from_the_stack_with_no_layer": -0.004}, "r2SCAN": {"vacuum_step_hafnia_less_silica_eV": -2.245, "slab_gap_eV": 3.355, "highest_filled_state_shares": {"Si": 0.0, "O": 0.82, "Hf": 0.0, "Yb": 0.17}, "lowest_empty_state_shares": {"Si": 0.0, "O": 0.14, "Hf": 0.86, "Yb": 0.0}, "threshold_shift_V": 1.283, "largest_force_left_eV_per_angstrom": 0.215, "dopants": {"Yb": {"effective_coordination_number": 4.82, "oxygen_bond_angstrom": 2.145, "share_of_its_oxygens_on_Si": 0.63, "share_of_its_oxygens_on_Hf": 0.41}}, "Si_O_Si_bridges": 38, "oxygens_on_one_Si": 20, "O_O_bonds": 0}, "structure_from_the_learned_potentials": {"cell_angstrom": [10.5, 10.5, 29.0], "elements": "Si O Si O O Si Si O Si O O O O Si O Si O O O O Si O Si O O Si Si Si O O O O Si O O Si O O O Si O O O Si O Si O O O O O O O Si Si O O O O O O O Si Si Si O Si O O Si O O Hf Hf Hf Hf Hf O O O Hf Hf O Hf Hf O O O O O O Hf O O O O O O Hf Hf O Hf O O O O O O Hf O O O Hf O Hf O Hf Hf O O O O O Hf O Hf O O O O O Hf Hf O Hf Hf O O O O O O O O Yb O Yb O O O Yb Yb Yb O Yb O Yb O O O O O O Yb", "tags": "11110010100100000000010111100001010100101010001010110011000111111111001122212222211122112112121211111212111212122212112122121212122112212111212211111111111111111111", "positions_angstrom": [[7.185, 4.784, 9.055], [5.069, 7.167, 14.617], [1.035, 8.197, 14.136], [9.854, 1.015, 12.193], [0.617, 8.298, 5.708], [5.634, 7.336, 8.389], [5.295, 3.036, 11.02], [6.863, 6.361, 8.838], [4.143, 9.702, 16.616], [8.092, 10.269, 7.784], [0.619, 5.64, 5.844], [4.859, 7.986, 9.63], [3.835, 1.949, 5.218], [0.667, 4.243, 6.674], [4.625, 6.351, 7.563], [8.202, 0.136, 6.19], [4.425, 3.103, 7.459], [7.179, 9.641, 5.378], [0.771, 4.534, 8.272], [8.822, 2.155, 8.419], [4.677, 1.736, 8.298], [6.072, 4.043, 9.999], [8.435, 2.931, 7.052], [4.042, 9.947, 11.323], [5.971, 2.068, 12.078], [0.256, 5.561, 13.307], [6.514, 6.628, 14.931], [1.352, 7.004, 6.304], [7.817, 1.752, 6.067], [5.42, 7.312, 5.216], [9.778, 3.491, 6.352], [2.291, 8.86, 9.654], [3.579, 0.453, 5.861], [0.262, 7.192, 13.098], [2.006, 3.444, 6.241], [3.645, 8.617, 10.496], [9.753, 10.49, 5.71], [1.272, 7.04, 7.937], [0.023, 5.286, 14.884], [5.799, 8.831, 5.783], [3.387, 7.608, 11.74], [2.869, 7.014, 5.755], [0.413, 7.954, 15.647], [7.788, 0.97, 8.833], [6.238, 1.427, 8.622], [0.658, 9.84, 6.206], [8.552, 4.742, 9.901], [2.009, 0.063, 5.651], [0.101, 6.288, 10.204], [0.725, 9.852, 7.815], [8.042, 0.434, 10.324], [2.498, 7.522, 14.365], [3.978, 0.544, 7.439], [3.627, 3.347, 6.064], [9.225, 5.799, 10.921], [10.26, 9.546, 10.311], [5.976, 8.555, 7.376], [4.214, 4.76, 5.465], [7.401, 4.099, 7.575], [9.614, 5.019, 12.298], [6.146, 8.468, 12.44], [4.281, 2.152, 9.883], [7.636, 7.943, 12.473], [1.182, 5.886, 9.054], [9.221, 10.339, 11.307], [4.147, 3.835, 11.882], [1.059, 9.933, 9.401], [7.734, 6.939, 13.84], [4.566, 9.791, 5.3], [4.319, 6.324, 5.96], [1.075, 2.582, 14.565], [2.606, 5.591, 9.673], [6.956, 4.461, 22.252], [9.543, 2.708, 23.35], [4.293, 9.71, 23.343], [2.228, 6.785, 16.326], [9.545, 9.708, 23.348], [8.396, 0.962, 23.776], [5.547, 6.209, 21.767], [2.825, 6.21, 21.963], [1.709, 4.461, 22.254], [5.816, 2.504, 19.611], [1.765, 4.741, 20.135], [0.119, 2.642, 19.684], [9.542, 6.207, 23.35], [5.587, 4.464, 23.727], [9.868, 8.166, 19.796], [8.451, 6.592, 18.383], [0.336, 7.963, 23.716], [0.627, 6.212, 17.591], [4.35, 3.222, 18.336], [1.709, 7.961, 22.247], [9.655, 1.524, 16.105], [8.395, 4.461, 23.778], [1.864, 7.475, 19.996], [0.336, 4.456, 23.724], [8.177, 6.978, 11.265], [4.659, 7.804, 19.506], [3.348, 6.263, 19.742], [8.003, 1.013, 17.012], [1.666, 1.322, 20.057], [6.958, 7.956, 22.248], [1.144, 9.724, 13.742], [2.822, 2.713, 21.966], [3.002, 5.028, 15.557], [6.252, 5.096, 15.403], [8.63, 9.252, 12.413], [0.298, 2.703, 21.768], [2.862, 1.798, 18.491], [8.077, 6.207, 21.956], [3.386, 5.826, 17.843], [5.544, 2.719, 21.767], [6.96, 0.961, 22.248], [2.822, 9.712, 21.955], [8.789, 9.743, 19.755], [5.585, 0.962, 23.715], [6.638, 7.565, 18.112], [5.244, 9.719, 19.743], [8.396, 7.954, 23.776], [9.569, 4.426, 19.533], [8.072, 2.713, 21.962], [3.146, 7.965, 23.773], [6.033, 5.662, 18.005], [4.293, 2.712, 23.353], [7.031, 0.926, 15.413], [1.707, 0.961, 22.249], [4.311, 0.993, 19.723], [3.146, 0.959, 23.774], [8.172, 9.663, 17.867], [0.295, 9.712, 21.763], [5.587, 7.961, 23.719], [7.832, 4.623, 18.413], [0.095, 6.335, 19.551], [3.145, 4.464, 23.784], [4.294, 6.211, 23.352], [4.684, 4.539, 16.588], [5.545, 9.707, 21.76], [7.108, 2.617, 18.026], [6.823, 0.727, 20.102], [8.835, 4.474, 16.722], [0.302, 6.206, 21.769], [1.19, 2.846, 17.955], [0.336, 0.956, 23.722], [8.069, 9.708, 21.966], [2.902, 3.392, 14.029], [7.243, 7.436, 16.198], [5.42, 1.42, 14.14], [9.416, 1.161, 19.285], [4.559, 2.922, 15.402], [6.755, 4.196, 20.149], [9.352, 6.59, 16.25], [2.982, 1.185, 11.303], [3.093, 5.6, 11.571], [3.285, 8.36, 16.832], [4.293, 8.652, 13.428], [7.039, 8.507, 19.971], [0.121, 3.468, 16.195], [1.554, 0.872, 9.871], [3.369, 1.49, 13.313], [4.577, 10.041, 15.099], [5.465, 9.518, 17.668], [3.228, 0.428, 17.193], [1.657, 4.87, 12.862], [10.475, 0.884, 14.131]]}, "structure_after_r2SCAN": {"cell_angstrom": [10.5, 10.5, 29.0], "elements": "Si O Si O O Si Si O Si O O O O Si O Si O O O O Si O Si O O Si Si Si O O O O Si O O Si O O O Si O O O Si O Si O O O O O O O Si Si O O O O O O O Si Si Si O Si O O Si O O Hf Hf Hf Hf Hf O O O Hf Hf O Hf Hf O O O O O O Hf O O O O O O Hf Hf O Hf O O O O O O Hf O O O Hf O Hf O Hf Hf O O O O O Hf O Hf O O O O O Hf Hf O Hf Hf O O O O O O O O Yb O Yb O O O Yb Yb Yb O Yb O Yb O O O O O O Yb", "tags": "11110010100100000000010111100001010100101010001010110011000111111111001122212222211122112112121211111212111212122212112122121212122112212111212211111111111111111111", "positions_angstrom": [[7.24, 4.799, 9.052], [5.296, 7.396, 14.74], [1.274, 8.407, 13.975], [9.903, 1.073, 12.177], [0.617, 8.298, 5.708], [5.634, 7.336, 8.389], [5.388, 3.009, 10.987], [6.863, 6.361, 8.838], [4.442, 9.866, 16.515], [8.092, 10.269, 7.784], [0.619, 5.64, 5.844], [4.844, 7.922, 9.659], [3.835, 1.949, 5.218], [0.667, 4.243, 6.674], [4.625, 6.351, 7.563], [8.202, 0.136, 6.19], [4.425, 3.103, 7.459], [7.179, 9.641, 5.378], [0.771, 4.534, 8.272], [8.822, 2.155, 8.419], [4.677, 1.736, 8.298], [6.101, 4.076, 9.982], [8.435, 2.931, 7.052], [4.149, 10.039, 11.26], [6.173, 2.099, 12.014], [0.587, 5.758, 13.171], [6.754, 6.807, 14.914], [1.352, 7.004, 6.304], [7.817, 1.752, 6.067], [5.42, 7.312, 5.216], [9.778, 3.491, 6.352], [2.346, 8.939, 9.616], [3.579, 0.453, 5.861], [0.504, 7.386, 12.956], [2.006, 3.444, 6.241], [3.675, 8.705, 10.481], [9.753, 10.49, 5.71], [1.272, 7.04, 7.937], [0.406, 5.544, 14.783], [5.799, 8.831, 5.783], [3.374, 7.743, 11.753], [2.869, 7.014, 5.755], [0.626, 8.241, 15.481], [7.788, 0.97, 8.833], [6.238, 1.427, 8.622], [0.658, 9.84, 6.206], [8.606, 4.744, 9.915], [2.009, 0.063, 5.651], [0.197, 6.305, 10.174], [0.725, 9.852, 7.815], [8.062, 0.452, 10.324], [2.729, 7.732, 14.294], [3.978, 0.544, 7.439], [3.627, 3.347, 6.064], [9.356, 5.786, 10.903], [10.328, 9.62, 10.315], [5.976, 8.555, 7.376], [4.214, 4.76, 5.465], [7.401, 4.099, 7.575], [9.872, 5.107, 12.301], [6.211, 8.308, 12.284], [4.313, 2.146, 9.909], [7.753, 7.953, 12.376], [1.249, 5.871, 9.032], [9.268, 10.398, 11.286], [4.297, 3.849, 11.89], [1.104, 10.0, 9.375], [7.929, 7.058, 13.786], [4.566, 9.791, 5.3], [4.319, 6.324, 5.96], [1.26, 2.81, 14.321], [2.696, 5.566, 9.596], [7.323, 4.699, 22.109], [9.911, 2.945, 23.208], [4.66, 9.948, 23.201], [2.504, 6.99, 16.213], [9.913, 9.945, 23.205], [8.764, 1.199, 23.633], [5.914, 6.446, 21.625], [3.193, 6.448, 21.82], [2.077, 4.698, 22.112], [6.162, 2.737, 19.49], [2.143, 4.936, 20.016], [0.508, 2.902, 19.547], [9.91, 6.444, 23.207], [5.954, 4.701, 23.584], [10.15, 8.431, 19.706], [8.784, 6.806, 18.308], [0.704, 8.2, 23.574], [0.926, 6.509, 17.487], [4.675, 3.468, 18.256], [2.077, 8.199, 22.104], [9.982, 1.769, 16.029], [8.763, 4.698, 23.636], [2.152, 7.698, 19.878], [0.704, 4.694, 23.582], [8.322, 6.977, 11.216], [4.935, 8.041, 19.487], [3.631, 6.495, 19.601], [8.326, 1.27, 16.906], [2.04, 1.573, 19.941], [7.326, 8.193, 22.106], [1.414, 9.924, 13.5], [3.19, 2.95, 21.824], [3.212, 5.171, 15.494], [6.519, 5.262, 15.339], [8.661, 9.308, 12.365], [0.666, 2.94, 21.626], [3.227, 2.016, 18.371], [8.444, 6.444, 21.814], [3.726, 6.111, 17.7], [5.911, 2.956, 21.624], [7.327, 1.198, 22.106], [3.19, 9.949, 21.812], [9.105, 10.03, 19.62], [5.953, 1.2, 23.573], [6.96, 7.746, 18.037], [5.579, 9.929, 19.619], [8.764, 8.191, 23.633], [9.928, 4.662, 19.418], [8.439, 2.95, 21.819], [3.514, 8.202, 23.631], [6.367, 5.863, 17.924], [4.661, 2.95, 23.21], [7.325, 1.142, 15.34], [2.074, 1.198, 22.106], [4.683, 1.216, 19.586], [3.513, 1.197, 23.632], [8.499, 9.935, 17.755], [0.662, 9.949, 21.62], [5.954, 8.199, 23.577], [8.184, 4.841, 18.303], [0.357, 6.622, 19.428], [3.513, 4.702, 23.641], [4.662, 6.449, 23.21], [4.94, 4.74, 16.483], [5.913, 9.944, 21.617], [7.435, 2.854, 17.918], [7.188, 0.963, 19.981], [9.202, 4.693, 16.629], [0.669, 6.444, 21.627], [1.56, 3.054, 17.815], [0.704, 1.193, 23.58], [8.436, 9.946, 21.824], [3.157, 3.58, 13.897], [7.56, 7.607, 16.14], [5.648, 1.58, 14.09], [9.785, 1.43, 19.198], [4.812, 3.122, 15.328], [7.132, 4.411, 20.035], [9.661, 6.81, 16.122], [2.973, 1.208, 11.357], [3.525, 5.732, 11.359], [3.472, 8.61, 16.749], [4.475, 8.761, 13.368], [7.367, 8.749, 19.844], [0.483, 3.706, 16.04], [1.629, 0.942, 9.812], [3.608, 1.61, 13.314], [4.891, 10.181, 14.996], [5.761, 9.636, 17.559], [3.618, 0.664, 17.078], [2.02, 5.142, 12.702], [10.697, 1.06, 14.054]]}, "run_times": ["melt and quench of 2 cells with the learned potential PET-MAD, 64 runs (164 atoms): 2,050 to 5,884 s each on 4 vCPUs (AMD EPYC, Intel Xeon).", "r²SCAN relaxation in VASP, 128 runs (164 atoms): 921 to 14,231 s each on 16 vCPUs (AMD EPYC, Intel Xeon).", "HSE06 single point in VASP, 4 runs (164 atoms): 1,206 to 1,840 s each on 16 vCPUs (AMD EPYC)."]}